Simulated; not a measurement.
{"formula": "Sb2Se3", "space_group": "C2/m", "property": "point defect", "of": {"defect": "As on Se's site", "site": ["Se", "4i", 0.4689, 0, 0.7088]}, "method": {"name": "HSE06 supercell at one k-point, with the atoms held where r²SCAN+rVV10 left them after a search in PBEsol, and corrected for its size", "program": "VASP 6.6.1, with our DFT code for the band gap and the permittivities, our DFT code for the step to the valence-band top, and pydefect 0.10.1 for the correction", "known_error": "Only two deep acceptors' levels were checked, which were 0.06 and 0.13 eV deeper than measured. Any check of this hybrid's levels against measurement, here or in the notes, used r²SCAN's step from the supercell's highest filled level to the valence-band top. None was repeated with the hybrid's own step, which is used here. That step is calculated in our DFT code, and is taken to be the same in VASP."}, "notes": ["Only the nearest neighbours are listed, so longer bonds may be left out.", "The remaining notes are on the crystal's structure and ground state.", "Without spin–orbit coupling, a narrow gap in r²SCAN+rVV10 of a compound of Sb, Te, Hg or Tl can be too wide as well as too narrow."], "caution": "Some of these results are doubtful; see the notes after them.", "values": {"host_band_gap_eV": 0.83, "stable_charges": [0, -1], "transition_levels": [{"charges": "0/-1", "above_valence_band_eV": null, "below_conduction_band_eV": null}]}, "structure": {"cell": {"a": 14.096, "b": 4, "c": 9.913, "beta": 96.68}, "sites": [["Sb", "4i", 0.1142, 0, 0.4524], ["Sb", "4i", 0.3044, 0, 0.8632], ["Se", "4i", 0.1245, 0, 0.9616], ["Se", "4i", 0.2761, 0, 0.3452], ["Se", "4i", 0.4689, 0, 0.7088]], "relaxed_in": "r²SCAN+rVV10", "starting_structure": "a guess, made by putting other elements into another crystal's structure, and relaxing or resizing it with learned potentials"}, "ground_state": {"method": "r²SCAN+rVV10", "program": "our DFT code", "energy_above_hull_meV_per_atom": 16, "magnetic_order": "none"}, "notes_on_the_results": {"notes": ["Charges from +1 to −1 were calculated, in a supercell of 50 atoms whose images lie 9.9 Å apart. There, at one mean-value k-point, away from Γ, VASP relaxed twelve defect structures with PBEsol, and then, with r²SCAN+rVV10, the best at each charge that the defect held. A relaxation stops, often at its first step in the second functional, once it is predicted to gain under 4 meV more in the first or 8 meV in the second, and that gain is counted. One that runs out of steps may have up to 50 meV left. The size correction (after Kumagai and Oba) uses a static permittivity of 19 to 121 by axis. Of three sites it is on the one that is lowest at a charge of −1, by 0.01 and 0.11 eV in PBEsol. Its other charges were started only there, and on another site its levels may differ.", "VASP then ran HSE06 on three of the defect's structures and on the perfect cell, with the atoms held. Those are the states that were stable in r²SCAN or might become so, and the hybrid hasn't tested any other charge. The valence-band top is the perfect cell's highest level, moved by HSE06's own step from its k-point to the true top, and the gap of 0.8 eV is HSE06's by our DFT code. These values leave out spin–orbit coupling, which narrows the ground state's gap by 0.07 eV. The step from the perfect cell's highest filled level to the valence-band top is 0.30 eV, by two HSE06 runs in our DFT code on r²SCAN+rVV10's structures: the perfect supercell at its one k-point, and the crystal's own cell on a k-mesh. Having only one k-point shifts that level, usually downwards through the exact exchange, and counting the step from it cancels that error.", "A carrier is widely spread in the hybrid. In so small a cell its exchange with itself and the size correction then make its level too deep, so that isn't settled. In our tests such acceptors came out 0.15 to 0.35 eV deeper than measured.", "As the Fermi level rises through the gap, the defect's charge goes from 0 to −1. (0/−1) isn't settled, and came out 0.03 eV above the valence-band top and 0.80 eV below the conduction-band bottom. No positive state was found to be stable in the gap (though the crossing (+1/0) lies only 0.03 eV inside the valence band).", "At a charge of −1, it has 3 Sb at 2.69 to 2.74 Å, where Se had 3 Sb at 2.74 to 2.92 Å. At a charge of 0, with one unpaired electron and 52% of the atoms' spin on one As, one Se and one Sb, it has 3 Sb at 2.70 to 2.74 Å, where Se had 3 Sb at 2.74 to 2.92 Å, and lies 0.3 Å off the site.", "At a charge of 0 a carrier has a wide orbital, which in so small a cell gains up to 0.09 eV too much by exchange with itself, so it may be bound that much less.", "The remaining notes are on the crystal's structure and ground state.", "The crystal lies 16 meV per atom above another structure of this formula, a measured one (COD 1537807) in space group Pnma, whose strongest bonds, judged by their lengths, form chains."]}, "run_times": {"this_property": ["Our DFT code, r²SCAN single point, 2 runs (10 atoms): 9 s (40 k-points) and 14 s (144 k-points) on 4 vCPUs (AMD EPYC).", "Our DFT code, r²SCAN single point with band energies (10 atoms, 96 k-points, bands at 141 k-points): 16 s on 16 vCPUs (AMD EPYC).", "Our DFT code, r²SCAN single point with band energies, 4 runs (10 atoms): from 12 s (96 k-points, bands at 10 k-points) to 18 s (96 k-points, bands at 39 k-points) on 4 vCPUs (AMD EPYC), summing to 61 s.", "Our DFT code, HSE06 single point with band energies (10 atoms, 60 k-points, bands at 7 k-points): 3.3 min on 16 vCPUs (AMD EPYC).", "Our DFT code, r²SCAN DFPT Γ-point phonons, permittivity and Born charges with their ground state (10 atoms, 144 k-points, further k-points of its own for the field's response): 2.8 min on 16 vCPUs (AMD EPYC).", "pydefect, finite-size charge corrections, 13 runs: 2 to 4 s each on 4 vCPUs, summing to 32 s.", "Our DFT code, HSE06 single point of the perfect supercell for the step to the valence-band top (50 atoms, 1 k-point): 13 s on 16 vCPUs (Intel Xeon).", "Our DFT code, HSE06 single point with band edges for the step to the valence-band top (10 atoms, 84 k-points): 28 s on 16 vCPUs (Intel Xeon).", "Its runs, timed or not, include those on the perfect crystal, and the semilocal search for the defect's structures."]}}